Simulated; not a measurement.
{"formula": "InGaF4", "space_group": "C2/c", "property": "phonon spectrum", "method": {"name": "harmonic phonons by finite displacements in r²SCAN", "program": "The DFT code for the forces and phonopy 4.13 for the interpolation, with our own scripts for the force constants and sums", "known_error": "In our tests of r²SCAN on insulators without moments, the highest optical frequency at Γ, without any longitudinal shift, was typically 1.3% from the measured one (91 crystals) and the entropy at 298 K 1.2% (62), with nine in ten within about 6 and 4%, but one soft polar mode was 30% too low."}, "notes": ["The force constants are from frozen waves at 6 distinct wavevectors, on a superlattice that is at least 10 Å across.", "The LO–TO splitting is from Born charges and ε∞ found by perturbation theory with r²SCAN.", "The sums over the modes are given whether or not the crystal survives to each temperature, and leave out anharmonicity and thermal expansion.", "An instability between the calculated wavevectors could be missed, as could a weak one to a uniform strain.", "The Debye temperature is that of a Debye spectrum with the same mean frequency, and can lie far from the usual one, which rests on the sound waves.", "The dispersion's lines are in the reciprocal axes of the conventional cell, and run from Γ up to the wave that doubles the primitive cell. A point with * is interpolated, which is least sure for the lowest branches, and can make a real mode imaginary. At ζ = 0 the longitudinal modes have their shift for that direction.", "Wavevectors q are in the reciprocal axes of the conventional cell.", "The remaining notes are on the crystal's structure and ground state.", "The gap of a halide in r²SCAN is typically 25 to 35% too narrow, by our tests."], "caution": "Some of these results are doubtful; see the notes after them.", "values": {"has_imaginary_modes": null, "highest_frequency_cm-1": 599, "optical_frequencies_at_gamma_cm-1": [14, 36, 63, 73, 80, 91, 96, 138, 141, 154, 160, 181, 183, 187, 194, 198, 207, 224, 270, 272, 275, 292, 306, 335, 352, 362, 388, 491, 493, 504, 519, 525, 596], "frequencies_at_zone_boundary_cm-1": {"q = (1, 0, 0)": [11, 31, 33, 49, 55, 70, 74, 81, 110, 112, 129, 145, 146, 165, 175, 178, 179, 183, 202, 207, 224, 263, 276, 286, 299, 310, 334, 381, 383, 388, 493, 496, 499, 517, 595, 596], "q = (1/2, 1/2, 1/2)": [15, 16, 45, 55, 77, 84, 94, 100, 116, 124, 126, 138, 164, 165, 168, 171, 188, 193, 206, 218, 224, 227, 290, 293, 294, 311, 359, 370, 375, 382, 493, 494, 519, 527, 558, 562], "q = (0, 0, 1/2)": [42, 42, 54, 54, 74, 74, 98, 98, 112, 112, 135, 135, 155, 155, 175, 175, 213, 213, 221, 221, 246, 246, 283, 283, 295, 295, 333, 333, 398, 398, 456, 456, 522, 522, 586, 586], "q = (1/2, 1/2, 0)": [42, 45, 52, 55, 70, 83, 87, 89, 106, 110, 139, 145, 155, 156, 169, 174, 185, 207, 228, 231, 253, 258, 268, 275, 307, 312, 317, 342, 397, 405, 450, 451, 517, 520, 586, 590], "q = (1, 0, 1/2)": [42, 42, 56, 56, 70, 70, 92, 92, 112, 112, 138, 138, 155, 155, 175, 175, 203, 203, 217, 217, 246, 246, 287, 287, 303, 303, 324, 324, 403, 403, 456, 456, 521, 521, 586, 586]}, "dispersion_cm-1": {"(ζ, 0, 0)": {"ζ = 0": [0, 0, 0, 15, 36, 63, 73, 80, 96, 138, 141, 145, 154, 160, 183, 183, 187, 194, 198, 207, 224, 270, 275, 275, 292, 306, 335, 362, 385, 388, 491, 493, 504, 525, 596, 597], "ζ = 1/2*": [10, 23, 29, 36, 50, 62, 71, 80, 96, 133, 138, 141, 150, 162, 179, 180, 182, 189, 201, 206, 224, 265, 275, 282, 296, 308, 335, 371, 384, 388, 493, 494, 502, 521, 596, 596], "ζ = 1": [11, 31, 33, 49, 55, 70, 74, 81, 110, 112, 129, 145, 146, 165, 175, 178, 179, 183, 202, 207, 224, 263, 276, 286, 299, 310, 334, 381, 383, 388, 493, 496, 499, 517, 595, 596]}, "(0, ζ, 0)": {"ζ = 0": [0, 0, 0, 14, 36, 73, 80, 87, 91, 96, 138, 141, 155, 160, 181, 183, 187, 194, 206, 224, 270, 272, 275, 292, 295, 306, 345, 352, 362, 388, 491, 493, 519, 522, 556, 596], "ζ = 1/2*": [42, 46, 53, 61, 63, 80, 85, 96, 106, 110, 136, 150, 152, 158, 164, 179, 183, 207, 227, 231, 253, 260, 265, 276, 307, 314, 316, 342, 398, 403, 450, 451, 513, 525, 585, 591], "ζ = 1": [11, 31, 33, 49, 55, 70, 74, 81, 110, 112, 129, 145, 146, 165, 175, 178, 179, 183, 202, 207, 224, 263, 276, 286, 299, 310, 334, 381, 383, 388, 493, 496, 499, 517, 595, 596]}, "(0, 0, ζ)": {"ζ = 0": [0, 0, 0, 36, 56, 63, 73, 80, 92, 96, 138, 141, 154, 170, 183, 187, 194, 194, 198, 207, 268, 270, 275, 280, 292, 306, 335, 362, 368, 388, 491, 504, 515, 525, 532, 596], "ζ = 1/4*": [31, 38, 42, 43, 71, 78, 82, 82, 94, 113, 122, 149, 153, 160, 173, 191, 192, 202, 213, 214, 258, 265, 277, 279, 290, 308, 326, 355, 371, 411, 446, 491, 523, 523, 558, 595], "ζ = 1/2": [42, 42, 54, 54, 74, 74, 98, 98, 112, 112, 135, 135, 155, 155, 175, 175, 213, 213, 221, 221, 246, 246, 283, 283, 295, 295, 333, 333, 398, 398, 456, 456, 522, 522, 586, 586]}}, "density_of_states": {"bin_width_cm-1": 40, "percent_of_modes": [5, 11, 11, 10, 11, 9, 6, 9, 4, 5, 3, 2, 4, 4, 5]}, "mean_frequency_cm-1": 243, "mean_frequency_by_element_cm-1": {"In": 62, "Ga": 252, "F": 286}, "debye_temperature_of_the_mean_frequency_K": 466, "widest_gap_cm-1": 0, "zero_point_energy_meV_per_atom": 45.2, "vibrational_free_energy_meV_per_atom": {"50 K": 44, "100 K": 40, "200 K": 24, "298 K": -3, "600 K": -123, "1000 K": -340}, "vibrational_entropy_J_per_K_mol_atoms": {"50 K": 4.3, "100 K": 10.6, "200 K": 21.5, "298 K": 29.6, "600 K": 45.7, "1000 K": 58.1}, "isochoric_heat_capacity_J_per_K_mol_atoms": {"50 K": 6.3, "100 K": 12.3, "200 K": 18.9, "298 K": 21.6, "600 K": 24.0, "1000 K": 24.6}, "isochoric_specific_heat_at_298_K_J_per_g_K": 0.498, "mean_on_site_force_constant_N_per_m": {"In": 36, "Ga": 342, "F": 117}, "rms_displacement_along_one_axis_at_298_K_Å": null, "rms_displacement_along_one_axis_at_0_K_Å": null, "rms_displacement_by_axis_at_298_K_Å": null}, "structure": {"cell": {"a": 13.333, "b": 5.036, "c": 5.349, "beta": 108.03}, "sites": [["In", "4e", 0, 0.2327, 0.25], ["Ga", "4c", 0.25, 0.25, 0], ["F", "8f", 0.1131, 0.3744, 0.9171], ["F", "8f", 0.2107, 0.0458, 0.6795]], "relaxed_in": "r²SCAN", "starting_structure": "a calculated one from the Open Quantum Materials Database"}, "ground_state": {"method": "r²SCAN", "program": "dft", "energy_above_hull_meV_per_atom": 0, "magnetic_order": "none"}, "notes_on_the_results": {"notes": ["The optical frequencies at Γ are without the shift of the longitudinal modes, which takes none above the highest.", "The zone's boundary is listed only where a wave doubles the cell. The softest mode there has 99% of its kinetic energy on In, and moves the atoms mostly along c. In moves furthest.", "The spectrum has no gap wider than 6 cm⁻¹.", "A mode at Γ or on the zone's boundary is too soft, beside the calculation's noise, to be sure of its frequency or that it's real, so the displacements are unsettled and may be far off, and the sums at 50 to 200 K are less sure than the rest."]}, "run_times": {"this_property": ["r²SCAN single point, 91 runs: from 6 s (12 atoms, 192 k-points) to 23 s (24 atoms, 96 k-points) on 16 vCPUs (AMD EPYC), summing to 21 min.", "r²SCAN DFPT permittivity and Born charges with their ground state (12 atoms, 100 k-points, further k-points of its own for the field's response): 25 s on 16 vCPUs (AMD EPYC).", "phonopy, phonon spectrum and thermal properties from given force constants (12 atoms): 15 s on 4 vCPUs (Intel Xeon).", "phonopy, phonon density of states from given force constants (12 atoms): 6 s on 4 vCPUs (Intel Xeon).", "phonopy, phonon dispersion from given force constants (12 atoms): 1 s on 4 vCPUs (Intel Xeon).", "Together these used 5.7 vCPU-hours."]}}